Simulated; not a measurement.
{"formula": "Sr2Pd5Cu2Bi", "space_group": "P4/mbm", "property": "relaxed structure and formation energy", "method": {"name": "r²SCAN", "program": "our DFT code", "known_error": "On alloys and other crystals with few anions or none in our tests, it missed measured formation enthalpies by 0.05 eV per atom and volumes by 1.5% on average. Its competing phases and elements may have used any of our builds. Put on one zero, their energies agreed within 0.13 meV per atom in nine of ten, but about one magnetic run in fifty ended in another state."}, "notes": ["A learned potential took the relaxation's first steps, and DFT finished it. No distortion of lower symmetry was looked for, except any that an order of spins or orbitals brings, so the crystal may be unstable against one.", "The values with spin–orbit coupling rest on a further run, with no atom moved. All the others leave it out. In our tests on six compounds, our DFT code and VASP differed by 0.01 eV per atom on average in the coupling's effect on the formation energy.", "The hull is built from a list of measured and predicted phases of these elements, in the same method. Most of those were relaxed by a learned potential and then loosely by DFT, which in a few left the potential's cell as it was.", "In our tests the cohesive energies of 22 transition metals missed by 0.4 eV per atom on average, and a compound carries its elements' errors in proportion.", "Without spin–orbit coupling, which lowers free atoms of Tl, Pb, Bi and Po, the cohesive energy is too high.", "The states at the Fermi level are averaged over about 0.1 eV.", "A label such as Pd1 counts that element's sites, in the structure's order.", "The formation energy is relative to fcc Sr (ferromagnetic in r²SCAN, unlike the real metal; the moments lower that metal by about 8 meV per Sr atom), fcc Pd (ferromagnetic in r²SCAN, unlike the real metal; the moments lower that metal by about 10 meV per Pd atom), fcc Cu and rhombohedral Bi.", "Our list of phases has no other structure of this formula, so none was compared."], "structure": {"cell": {"a": 9.877, "c": 3.857}, "sites": [["Sr", "4g", 0.176, 0.676, 0], ["Pd", "2c", 0, 0.5, 0.5], ["Pd", "8j", 0.0658, 0.217, 0.5], ["Cu", "4g", 0.379, 0.879, 0], ["Bi", "2a", 0, 0, 0]], "relaxed_in": "r²SCAN", "before_relaxation": {"source": "a calculated one from the Alexandria database", "space_group": "P4/mbm", "cell": {"a": 9.981, "c": 3.899}, "sites": [["Sr", "4g", 0.1758, 0.6758, 0], ["Pd", "2c", 0, 0.5, 0.5], ["Pd", "8j", 0.0657, 0.2159, 0.5], ["Cu", "4g", 0.3789, 0.8789, 0], ["Bi", "2a", 0, 0, 0]]}}, "values": {"formation_energy_eV_per_atom": -0.49, "energy_above_hull_meV_per_atom": 18, "cohesive_energy_eV_per_atom": 3.91, "band_gap_eV": 0.0, "states_at_fermi_level_per_eV_per_atom": 0.2, "unenhanced_sommerfeld_coefficient_mJ_per_K2_per_mol_of_atoms": 0.48, "density_g_per_cm3": 9.21, "volume_Å3_per_atom": 18.81, "magnetic_order": "none", "formation_energy_with_spin_orbit_eV_per_atom": -0.473, "band_gap_with_spin_orbit_eV": 0.0, "states_at_fermi_level_with_spin_orbit_per_eV_per_atom": 0.2, "dimensions_of_bonding": 3, "is_polar": false, "nearest_neighbours_Å": {"Pd–Cu": 2.56, "Sr–Cu": 2.84, "Pd–Bi": 2.96}, "neighbours": {"Sr": "3 Cu (1 at 2.84 and 2 at 2.98 Å), 10 Pd (2 at 3.12, 4 at 3.22 and 4 at 3.25 Å) and 2 Bi at 3.64 Å", "Pd1": "4 Cu at 2.56 Å, 4 Pd at 2.87 Å and 4 Sr at 3.12 Å", "Pd2": "2 Cu at 2.56 Å (98° apart), 4 Pd (1 at 2.87, 1 at 3.03 and 2 at 3.17 Å), 2 Bi at 2.96 Å and 4 Sr (2 at 3.22 and 2 at 3.25 Å)", "Cu": "6 Pd at 2.56 Å and 3 Sr (1 at 2.84 and 2 at 2.98 Å)", "Bi": "8 Pd at 2.96 Å and 4 Sr at 3.64 Å"}, "shortest_distances_of_other_pairs_Å": {"Cu–Cu": 3.38, "Sr–Sr": 3.86, "Bi–Bi": 3.86, "Cu–Bi": 3.93}, "lowest_mixture_of_other_formulas": [{"formula": "SrPd2Bi", "space_group": "Pna2_1", "share_of_atoms": 0.4, "formation_energy_eV_per_atom": -0.682, "structure_is_by_analogy": true}, {"formula": "Sr3Pd7Cu2", "space_group": "R-3m", "share_of_atoms": 0.4, "formation_energy_eV_per_atom": -0.534, "structure_is_from": "Alexandria"}, {"formula": "PdCu3", "space_group": "P4/mmm", "share_of_atoms": 0.107, "formation_energy_eV_per_atom": -0.102, "structure_is_from": "the Materials Project"}, {"formula": "Pd3Cu4", "space_group": "R-3", "share_of_atoms": 0.093, "formation_energy_eV_per_atom": -0.121, "structure_is_from": "Alexandria"}], "energy_above_that_mixture_meV_per_atom": 18}, "notes_on_the_results": {"notes": ["No lower state came from starting with parallel spins.", "Its electrons could fill whole bands, but these overlap the next by at least 1.31 eV."]}, "run_times": {"relaxation_and_ground_state": ["The learned potential PET-MAD, first guess at the structure, which DFT may not use (20 atoms): 12 s on 4 vCPUs (AMD EPYC).", "Our DFT code, r²SCAN single point, 4 runs (20 atoms): from 28 s (90 k-points, light settings) to 51 s (90 k-points, spin-polarised, light settings) on 4 vCPUs (Intel Xeon), summing to 2.7 min.", "Our DFT code, r²SCAN single point (20 atoms, 252 k-points): 9 s on 16 vCPUs (AMD EPYC).", "Our DFT code, r²SCAN relaxation (20 atoms, 108 k-points, 5 steps): 23 s on 16 vCPUs (Intel Xeon).", "Our DFT code, r²SCAN single point with band energies (20 atoms, 112 k-points, bands at 90 k-points): 25 s on 16 vCPUs (Intel Xeon).", "Our DFT code, r²SCAN single point with density of states (20 atoms, 72 k-points, 576-point k-mesh for the density of states): 12 s on 16 vCPUs (AMD EPYC).", "Our DFT code, r²SCAN+SOC single point with density of states (20 atoms, 72 k-points, 576-point k-mesh for the density of states): 2.1 min on 16 vCPUs (Intel Xeon).", "Together these used 63 vCPU-minutes."]}}